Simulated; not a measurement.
{"formula": "C10H8Br2CdCl2N2", "space_group": "P2_1/c", "property": "relaxed structure and formation energy", "method": {"name": "r²SCAN+rVV10", "program": "dft", "known_error": "On molecular and organic crystals with hydrogen in our tests, none with a Hubbard U, it put 14 formation energies 0.1 eV per atom below their measured enthalpies, and made volumes 5% too small, on average. Its competing phases and elements may have used any of our builds. Put on one zero, their energies agreed within 0.13 meV per atom in nine of ten, but about one magnetic run in fifty ended in another state."}, "notes": ["The hull is built from a list of measured and predicted phases of these elements, in the same method. Most of those were relaxed by a learned potential and then loosely by DFT, which in a few left the potential's cell as it was.", "The formation energy leaves out zero-point energy, which matters with so much hydrogen.", "An organic compound can lie far above the hull and still keep, since its bonds change only over high barriers.", "The groups are judged by their atoms' distances, and leave out bonds to metals.", "A label such as H1 counts that element's sites, in the structure's order.", "Our list of phases has no other structure of this formula, so none was compared.", "The gap in r²SCAN+rVV10 is typically 20 to 30% too narrow, by our tests."], "structure": {"cell": {"a": 3.867, "b": 14.541, "c": 11.764, "beta": 89.39}, "sites": [["N", "4e", 0.0118, 0.1604, 0.9532], ["H", "4e", -0.0017, 0.0808, 0.377], ["H", "4e", 0.2349, 0.6979, 0.2563], ["H", "4e", 0.2141, 0.636, 0.7017], ["H", "4e", 0.2411, 0.1971, 0.1045], ["Cd", "2a", 0, 0, 0], ["C", "4e", 0.0025, 0.1533, 0.398], ["C", "4e", 0.1251, 0.7189, 0.1761], ["C", "4e", 0.1153, 0.689, 0.646], ["C", "4e", 0.1363, 0.2227, 0.0255], ["C", "4e", 0.1358, 0.184, 0.5003], ["Br", "4e", 0.5033, 0.5306, 0.3358], ["Cl", "4e", 0.3006, 0.1074, 0.5983]], "relaxed_in": "r²SCAN+rVV10", "before_relaxation": {"source": "a measured one from the Crystallography Open Database", "space_group": "P2_1/c", "cell": {"a": 3.908, "b": 14.392, "c": 12.238, "beta": 90.89}, "sites": [["N", "4e", 0.011, 0.1619, 0.9564], ["H", "4e", 0.0272, 0.0857, 0.3807], ["H", "4e", 0.1813, 0.697, 0.2425], ["H", "4e", 0.1834, 0.646, 0.6962], ["H", "4e", 0.2152, 0.2036, 0.097], ["Cd", "2a", 0, 0, 0], ["C", "4e", 0.025, 0.1517, 0.4002], ["C", "4e", 0.095, 0.7163, 0.1704], ["C", "4e", 0.099, 0.6915, 0.6427], ["C", "4e", 0.1309, 0.2243, 0.0252], ["C", "4e", 0.1432, 0.1818, 0.5007], ["Br", "4e", 0.4888, 0.5298, 0.3448], ["Cl", "4e", 0.3029, 0.1063, 0.5992]]}}, "values": {"formation_energy_eV_per_atom": -0.168, "energy_above_hull_meV_per_atom": 297, "cohesive_energy_eV_per_atom": 4.66, "band_gap_eV": 3.3, "gap_is_direct": false, "least_direct_gap_eV": 3.6, "density_g_per_cm3": 2.51, "volume_Å3_per_atom": 13.23, "magnetic_order": "none", "covalent_groups_of_non_metals_per_formula_unit": {"C5H4ClN": 2}, "dimensions_of_bonding": 1, "is_polar": false, "nearest_neighbours_Å": {"H–C": 1.08, "N–C": 1.34, "C–C": 1.39, "C–Cl": 1.73, "N–Cd": 2.4, "H–Br": 2.69}, "neighbours": {"N": "2 C at 1.34 Å (119° apart) and 1 Cd at 2.40 Å", "H1, H2, H3 and H4": "1 C at 1.08 Å", "Cd": "2 N at 2.40 Å (180° apart) and 4 Br (2 at 2.76 and 2 at 2.77 Å) [CdN₂Br₄ octahedron]", "C1 and C2": "1 H at 1.08 Å and 2 C at 1.39 Å (C–C–C 117 to 120°)", "C3 and C4": "1 H at 1.08 Å, 1 N at 1.34 Å and 1 C at 1.39 Å (N–C–C 122°)", "C5": "2 C at 1.39 Å (120° apart) and 1 Cl at 1.73 Å", "Br": "2 H at 2.69 and 2.71 Å (bonded to other atoms) and 2 Cd at 2.76 and 2.77 Å (Cd–Br–Cd 89°)", "Cl": "1 C at 1.73 Å"}, "shortest_distances_of_other_pairs_Å": {"Cd–Cd": 3.87}, "lowest_mixture_of_other_formulas": [{"formula": "NH4Cl", "space_group": "P-43m", "share_of_atoms": 0.48, "formation_energy_eV_per_atom": -0.706, "structure_is_from": "the Materials Project"}, {"formula": "C", "share_of_atoms": 0.4}, {"formula": "CdBr2", "space_group": "P6_3mc", "share_of_atoms": 0.12, "formation_energy_eV_per_atom": -1.048, "structure_is_from": "the Materials Project"}], "energy_above_that_mixture_meV_per_atom": 297}, "measured": ["Measured at an unlisted temperature: a = 3.908 Å, b = 14.392 Å, c = 12.238 Å and β = 90.89° (Hu et al., CrystEngComm, 2003; COD 7216320). The relaxed volume is 3.9% smaller. In the measured cell, the relaxed fractional coordinates put every atom but H within 0.15 Å of its measured place, and every H within 0.27 Å. A measured place of H is often rough, above all where it was found with X-rays, which hardly see H and put it too near the atom that it is bonded to."], "notes_on_the_results": {"notes": ["DFT reaches this structure both by itself and after a learned potential has taken the relaxation's first steps. No distortion of lower symmetry was looked for, except any that an order of spins or orbitals brings, so the crystal may be unstable against one.", "Through its 2 N and 4 Br, Cd shares edges with 2 Cd. That count leaves out C and Cl.", "The strongest bonds, judged by their lengths, form chains, and the shortest contact between those is H–H at 2.45 Å. Between atoms other than H it is Br–Cl at 3.53 Å.", "The formation energy is relative to N₂ molecules, H₂ molecules, hcp Cd, graphite, solid Br₂ and Cl₂ molecules.", "No moments survive from a start with parallel spins.", "The band gap is indirect, from Γ to the zone-boundary point k = (0.5, 0, 0). The least direct gap lies at Γ. Here k is in the reciprocal axes of the conventional cell."]}, "run_times": {"relaxation_and_ground_state": ["The learned potential PET-MAD, first guess at the structure, which DFT may not use (50 atoms): 23 s on 4 vCPUs (AMD EPYC).", "r²SCAN+rVV10 single point, 2 runs (50 atoms, 12 k-points, spin-polarised): 14 to 16 s each on 16 vCPUs (AMD EPYC).", "r²SCAN+rVV10 relaxation, 5 runs (50 atoms): from 8 s (20 k-points, 2 steps) to 29 s (12 k-points, 11 steps) on 16 vCPUs (AMD EPYC), summing to 95 s.", "r²SCAN+rVV10 single point with band energies, 2 runs (50 atoms, 20 k-points): 11 s (bands at 14 k-points) and 37 s (bands at 86 k-points) on 16 vCPUs (AMD EPYC).", "Together these used 48 vCPU-minutes."]}}